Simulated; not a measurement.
{"material": "amorphous Zn₀.₉Ge₀.₁O₁.₁ on GaN", "family": "amorphous insulators on GaN and silicon carbide", "design": {"channel": "GaN", "host": "Zn", "guest": "Ge", "share": 0.1, "nitrogen": 0}, "what": "one periodic stack of amorphous Zn₀.₉Ge₀.₁O₁.₁ and GaN(0001), with two interfaces", "formula": "Ga120Zn62Ge7H18N120O85", "method": "Quenched from the melt with the learned potential PET-MAD, and partly relaxed in r²SCAN with the channel's inner planes held. The barriers use this stack's line-up, HSE06 edges for the channel, and dielectric-dependent PBE0 edges for the vibrating glass. The channel is two mirrored halves, whose backs are capped with hydrogen and face each other across a gap.", "check_against_measurements": {"summary": "Barriers for holes were compared with 18 photoemission values from three groups, mostly of simple oxides on GaN. A change of insulator within one group's values was 0.63 eV off, against 1.03 eV for predicting no change, but among the metal oxides alone it was hardly better than predicting no change. Barriers for electrons failed the same check (1.6 eV off, no better than no change), and oxynitrides, the interface's own dipole and the other properties are unchecked.", "properties": {"barrier for holes": {"bar": "missed, with an error in a change of 0.63 eV, where 0.5 was allowed and predicting no change gives 1.03", "least_change_taken_as_resolved": "0.65 eV"}}, "failed": {"barrier for electrons": "an error in a change of 1.63 eV, against a bar of 0.50 and 1.60 for predicting no change"}}, "known_limit": "Against 12 measured cases on GaN and SiC, ten of this method's conduction edges were within about 0.8 eV, as often high as low. MgO's was about 3 eV too low, and that of an oxide of Al and Ti 1.5 eV too high. So a change in the barrier for electrons between insulators was no better than predicting none.", "caveats": ["By our own rule, a cell is partly crystallised if its cations' strongest Bragg peak is over half a perfect crystal's. Glassy ones have 0.15 to 0.4 of it, and some lie between.", "The hybrid's gaps of these glasses can miss those of real films by about 2 eV either way. Silica's is 9.9 eV against a measured 8.9 (Afanas'ev and Stesmans, 2000), and MgO's barriers on GaN are 2.3 eV for holes and 0.1 for electrons, against a measured 1.2 and 2.8 (Supardan and colleagues, 2019)."], "against_photoemission": "This very pair wasn't compared. In the check's ZnO on GaN, the barrier for holes is 0.71 eV below one group's measured value. This design may miss by another amount.", "quench_ps": 13.8, "partly_crystallised": false, "strongest_bragg_peak_of_the_cations": 0.192, "barriers_ev": {"electrons": -0.353, "holes": 0.6}, "r2scan_gap_at_one_k_point_ev": 2.041, "largest_force_left_ev_angstrom": 0.034, "structure_from_learned_potential": {"lattice_angstrom": [[9.567, 5.524, 0.0], [-9.567, 5.524, 0.0], [0.0, 0.0, 51.763]], "sites_fractional": [["Ga", 0.9998, 0.5017, 0.5424], ["Ga", 0.1678, 0.8379, 0.5414], ["Ga", 0.0034, 0.0072, 0.5412], ["Ga", 0.1696, 0.3386, 0.5418], ["Ga", 0.3342, 0.6695, 0.5402], ["Ga", 0.3337, 0.1709, 0.5435], ["Ga", 0.5001, 0.5044, 0.5421], ["Ga", 0.6672, 0.8361, 0.5426], ["Ga", 0.5029, 0.0066, 0.5422], ["Ga", 0.6639, 0.3396, 0.5422], ["Ga", 0.8363, 0.6742, 0.5414], ["Ga", 0.8328, 0.1686, 0.5424], ["N", 0.1648, 0.6686, 0.5296], ["N", 0.3355, 0.0054, 0.5301], ["N", 0.1704, 0.1725, 0.5295], ["N", 0.3346, 0.5031, 0.529], ["N", 0.5025, 0.8392, 0.5297], ["N", 0.4978, 0.3364, 0.5298], ["N", 0.6672, 0.6702, 0.5297], ["N", 0.8331, 0.0027, 0.5298], ["N", 0.6684, 0.1735, 0.5301], ["N", 0.8341, 0.5042, 0.5301], ["N", 0.0026, 0.8396, 0.5292], ["N", 0.0004, 0.3357, 0.53], ["Ga", 0.1659, 0.6666, 0.4918], ["Ga", 0.3339, 0.0012, 0.4922], ["Ga", 0.1678, 0.1676, 0.492], ["Ga", 0.3336, 0.4999, 0.4916], ["Ga", 0.5009, 0.8346, 0.492], ["Ga", 0.4993, 0.3334, 0.4921], ["Ga", 0.6665, 0.6671, 0.492], ["Ga", 0.8331, 0.0002, 0.492], ["Ga", 0.667, 0.1676, 0.4922], ["Ga", 0.8335, 0.5003, 0.4922], ["Ga", 0.0004, 0.8341, 0.4917], ["Ga", 0.0001, 0.3335, 0.4921], ["N", 0.0, 0.5, 0.4795], ["N", 0.1667, 0.8333, 0.4795], ["N", 0.0, 0.0, 0.4795], ["N", 0.1667, 0.3333, 0.4795], ["N", 0.3333, 0.6667, 0.4795], ["N", 0.3333, 0.1667, 0.4795], ["N", 0.5, 0.5, 0.4795], ["N", 0.6667, 0.8333, 0.4795], ["N", 0.5, 0.0, 0.4795], ["N", 0.6667, 0.3333, 0.4795], ["N", 0.8333, 0.6667, 0.4795], ["N", 0.8333, 0.1667, 0.4795], ["Ga", 0.0, 0.5, 0.4417], ["Ga", 0.1667, 0.8333, 0.4417], ["Ga", 0.0, 0.0, 0.4417], ["Ga", 0.1667, 0.3333, 0.4417], ["Ga", 0.3333, 0.6667, 0.4417], ["Ga", 0.3333, 0.1667, 0.4417], ["Ga", 0.5, 0.5, 0.4417], ["Ga", 0.6667, 0.8333, 0.4417], ["Ga", 0.5, 0.0, 0.4417], ["Ga", 0.6667, 0.3333, 0.4417], ["Ga", 0.8333, 0.6667, 0.4417], ["Ga", 0.8333, 0.1667, 0.4417], ["N", 0.1667, 0.6667, 0.4293], ["N", 0.3333, 1.0, 0.4293], ["N", 0.1667, 0.1667, 0.4293], ["N", 0.3333, 0.5, 0.4293], ["N", 0.5, 0.8333, 0.4293], ["N", 0.5, 0.3333, 0.4293], ["N", 0.6667, 0.6667, 0.4293], ["N", 0.8333, 1.0, 0.4293], ["N", 0.6667, 0.1667, 0.4293], ["N", 0.8333, 0.5, 0.4293], ["N", 0.0, 0.8333, 0.4293], ["N", 1.0, 0.3333, 0.4293], ["Ga", 0.1667, 0.6667, 0.3915], ["Ga", 0.3333, 1.0, 0.3915], ["Ga", 0.1667, 0.1667, 0.3915], ["Ga", 0.3333, 0.5, 0.3915], ["Ga", 0.5, 0.8333, 0.3915], ["Ga", 0.5, 0.3333, 0.3915], ["Ga", 0.6667, 0.6667, 0.3915], ["Ga", 0.8333, 1.0, 0.3915], ["Ga", 0.6667, 0.1667, 0.3915], ["Ga", 0.8333, 0.5, 0.3915], ["Ga", 0.0, 0.8333, 0.3915], ["Ga", 1.0, 0.3333, 0.3915], ["N", 0.0, 0.5, 0.3792], ["N", 0.1667, 0.8333, 0.3792], ["N", 0.0, 0.0, 0.3792], ["N", 0.1667, 0.3333, 0.3792], ["N", 0.3333, 0.6667, 0.3792], ["N", 0.3333, 0.1667, 0.3792], ["N", 0.5, 0.5, 0.3792], ["N", 0.6667, 0.8333, 0.3792], ["N", 0.5, 0.0, 0.3792], ["N", 0.6667, 0.3333, 0.3792], ["N", 0.8333, 0.6667, 0.3792], ["N", 0.8333, 0.1667, 0.3792], ["Ga", 0.0, 0.5, 0.3413], ["Ga", 0.1667, 0.8333, 0.3413], ["Ga", 0.0, 0.0, 0.3413], ["Ga", 0.1667, 0.3333, 0.3413], ["Ga", 0.3333, 0.6667, 0.3413], ["Ga", 0.3333, 0.1667, 0.3413], ["Ga", 0.5, 0.5, 0.3413], ["Ga", 0.6667, 0.8333, 0.3413], ["Ga", 0.5, 0.0, 0.3413], ["Ga", 0.6667, 0.3333, 0.3413], ["Ga", 0.8333, 0.6667, 0.3413], ["Ga", 0.8333, 0.1667, 0.3413], ["N", 0.1667, 0.6667, 0.329], ["N", 0.3333, 1.0, 0.329], ["N", 0.1667, 0.1667, 0.329], ["N", 0.3333, 0.5, 0.329], ["N", 0.5, 0.8333, 0.329], ["N", 0.5, 0.3333, 0.329], ["N", 0.6667, 0.6667, 0.329], ["N", 0.8333, 1.0, 0.329], ["N", 0.6667, 0.1667, 0.329], ["N", 0.8333, 0.5, 0.329], ["N", 0.0, 0.8333, 0.329], ["N", 1.0, 0.3333, 0.329], ["H", 0.3333, 1.0, 0.3093], ["H", 0.1667, 0.1667, 0.3093], ["H", 0.3333, 0.5, 0.3093], ["H", 0.5, 0.8333, 0.3093], ["H", 0.6667, 0.6667, 0.3093], ["H", 0.6667, 0.1667, 0.3093], ["H", 0.8333, 0.5, 0.3093], ["H", 0.0, 0.8333, 0.3093], ["H", 1.0, 0.3333, 0.3093], ["Ga", 0.9989, 0.4986, 0.0011], ["Ga", 0.1691, 0.8336, 0.9994], ["Ga", 0.9963, 0.995, 0.0002], ["Ga", 0.1633, 0.3307, 0.9973], ["Ga", 0.3304, 0.665, 0.9994], ["Ga", 0.331, 0.1617, 0.9982], ["Ga", 0.497, 0.4968, 0.0061], ["Ga", 0.665, 0.8344, 0.0002], ["Ga", 0.4982, 0.9986, 0.0003], ["Ga", 0.6665, 0.3301, 0.0011], ["Ga", 0.8337, 0.6627, 0.0007], ["Ga", 0.8322, 0.1641, 0.9992], ["N", 0.1653, 0.6643, 0.0127], ["N", 0.334, 0.0019, 0.013], ["N", 0.1651, 0.165, 0.0107], ["N", 0.3295, 0.4962, 0.0122], ["N", 0.4973, 0.83, 0.0125], ["N", 0.4987, 0.3303, 0.0124], ["N", 0.6656, 0.6654, 0.0117], ["N", 0.8318, 0.9978, 0.013], ["N", 0.6674, 0.1654, 0.0126], ["N", 0.8312, 0.4967, 0.0133], ["N", 0.9971, 0.83, 0.0127], ["N", 0.0, 0.3312, 0.0118], ["Ga", 0.1666, 0.667, 0.05], ["Ga", 0.3333, 0.0003, 0.05], ["Ga", 0.1668, 0.1668, 0.0492], ["Ga", 0.3306, 0.4995, 0.0504], ["Ga", 0.4994, 0.833, 0.05], ["Ga", 0.4995, 0.3308, 0.0507], ["Ga", 0.6683, 0.6684, 0.0506], ["Ga", 0.8336, 0.0003, 0.0502], ["Ga", 0.6671, 0.1659, 0.0501], ["Ga", 0.8334, 0.4996, 0.0506], ["Ga", 0.0005, 0.8335, 0.05], ["Ga", 0.0, 0.3326, 0.0496], ["N", 0.0, 0.5, 0.0625], ["N", 0.1667, 0.8333, 0.0625], ["N", 0.0, 0.0, 0.0625], ["N", 0.1667, 0.3333, 0.0625], ["N", 0.3333, 0.6667, 0.0625], ["N", 0.3333, 0.1667, 0.0625], ["N", 0.5, 0.5, 0.0625], ["N", 0.6667, 0.8333, 0.0625], ["N", 0.5, 0.0, 0.0625], ["N", 0.6667, 0.3333, 0.0625], ["N", 0.8333, 0.6667, 0.0625], ["N", 0.8333, 0.1667, 0.0625], ["Ga", 0.0, 0.5, 0.1003], ["Ga", 0.1667, 0.8333, 0.1003], ["Ga", 0.0, 0.0, 0.1003], ["Ga", 0.1667, 0.3333, 0.1003], ["Ga", 0.3333, 0.6667, 0.1003], ["Ga", 0.3333, 0.1667, 0.1003], ["Ga", 0.5, 0.5, 0.1003], ["Ga", 0.6667, 0.8333, 0.1003], ["Ga", 0.5, 0.0, 0.1003], ["Ga", 0.6667, 0.3333, 0.1003], ["Ga", 0.8333, 0.6667, 0.1003], ["Ga", 0.8333, 0.1667, 0.1003], ["N", 0.1667, 0.6667, 0.1127], ["N", 0.3333, 1.0, 0.1127], ["N", 0.1667, 0.1667, 0.1127], ["N", 0.3333, 0.5, 0.1127], ["N", 0.5, 0.8333, 0.1127], ["N", 0.5, 0.3333, 0.1127], ["N", 0.6667, 0.6667, 0.1127], ["N", 0.8333, 1.0, 0.1127], ["N", 0.6667, 0.1667, 0.1127], ["N", 0.8333, 0.5, 0.1127], ["N", 0.0, 0.8333, 0.1127], ["N", 1.0, 0.3333, 0.1127], ["Ga", 0.1667, 0.6667, 0.1505], ["Ga", 0.3333, 1.0, 0.1505], ["Ga", 0.1667, 0.1667, 0.1505], ["Ga", 0.3333, 0.5, 0.1505], ["Ga", 0.5, 0.8333, 0.1505], ["Ga", 0.5, 0.3333, 0.1505], ["Ga", 0.6667, 0.6667, 0.1505], ["Ga", 0.8333, 1.0, 0.1505], ["Ga", 0.6667, 0.1667, 0.1505], ["Ga", 0.8333, 0.5, 0.1505], ["Ga", 0.0, 0.8333, 0.1505], ["Ga", 1.0, 0.3333, 0.1505], ["N", 0.0, 0.5, 0.1629], ["N", 0.1667, 0.8333, 0.1629], ["N", 0.0, 0.0, 0.1629], ["N", 0.1667, 0.3333, 0.1629], ["N", 0.3333, 0.6667, 0.1629], ["N", 0.3333, 0.1667, 0.1629], ["N", 0.5, 0.5, 0.1629], ["N", 0.6667, 0.8333, 0.1629], ["N", 0.5, 0.0, 0.1629], ["N", 0.6667, 0.3333, 0.1629], ["N", 0.8333, 0.6667, 0.1629], ["N", 0.8333, 0.1667, 0.1629], ["Ga", 0.0, 0.5, 0.2007], ["Ga", 0.1667, 0.8333, 0.2007], ["Ga", 0.0, 0.0, 0.2007], ["Ga", 0.1667, 0.3333, 0.2007], ["Ga", 0.3333, 0.6667, 0.2007], ["Ga", 0.3333, 0.1667, 0.2007], ["Ga", 0.5, 0.5, 0.2007], ["Ga", 0.6667, 0.8333, 0.2007], ["Ga", 0.5, 0.0, 0.2007], ["Ga", 0.6667, 0.3333, 0.2007], ["Ga", 0.8333, 0.6667, 0.2007], ["Ga", 0.8333, 0.1667, 0.2007], ["N", 0.1667, 0.6667, 0.2131], ["N", 0.3333, 1.0, 0.2131], ["N", 0.1667, 0.1667, 0.2131], ["N", 0.3333, 0.5, 0.2131], ["N", 0.5, 0.8333, 0.2131], ["N", 0.5, 0.3333, 0.2131], ["N", 0.6667, 0.6667, 0.2131], ["N", 0.8333, 1.0, 0.2131], ["N", 0.6667, 0.1667, 0.2131], ["N", 0.8333, 0.5, 0.2131], ["N", 0.0, 0.8333, 0.2131], ["N", 1.0, 0.3333, 0.2131], ["H", 0.3333, 1.0, 0.2328], ["H", 0.1667, 0.1667, 0.2328], ["H", 0.3333, 0.5, 0.2328], ["H", 0.5, 0.8333, 0.2328], ["H", 0.6667, 0.6667, 0.2328], ["H", 0.6667, 0.1667, 0.2328], ["H", 0.8333, 0.5, 0.2328], ["H", 0.0, 0.8333, 0.2328], ["H", 1.0, 0.3333, 0.2328], ["O", 0.6194, 0.0039, 0.8699], ["Zn", 0.8489, 0.8633, 0.5937], ["Zn", 0.037, 0.9198, 0.6903], ["Zn", 0.7882, 0.6291, 0.6957], ["Ge", 0.5077, 0.9774, 0.8967], ["Zn", 0.0123, 0.1361, 0.7468], ["Zn", 0.4879, 0.5804, 0.7015], ["O", 0.3737, 0.6386, 0.7187], ["Ge", 0.1288, 0.0136, 0.7941], ["Zn", 0.1815, 0.2153, 0.8735], ["Zn", 0.5621, 0.3444, 0.6974], ["O", 0.0879, 0.9673, 0.8278], ["O", 0.9121, 0.2887, 0.8044], ["O", 0.1747, 0.3467, 0.9617], ["O", 0.0799, 0.8604, 0.7757], ["O", 0.4231, 0.3278, 0.6302], ["O", 0.1693, 0.2959, 0.7324], ["O", 0.3179, 0.1087, 0.7418], ["O", 0.7136, 0.4691, 0.7196], ["Zn", 0.4387, 0.8087, 0.7], ["O", 0.6702, 0.8483, 0.9644], ["O", 0.0132, 0.024, 0.5768], ["Zn", 0.9451, 0.3293, 0.6891], ["Zn", 0.4983, 0.1662, 0.5989], ["O", 0.1722, 0.099, 0.6707], ["Zn", 0.4967, 0.1528, 0.9495], ["Zn", 0.6377, 0.9774, 0.5992], ["Zn", 0.1809, 0.3894, 0.6471], ["O", 0.3698, 0.9274, 0.8358], ["Zn", 0.3463, 0.306, 0.743], ["Zn", 0.8461, 0.2065, 0.6373], ["O", 0.8429, 0.5708, 0.6233], ["Zn", 0.3347, 0.0809, 0.8356], ["O", 0.3567, 0.194, 0.9631], ["O", 0.3344, 0.6685, 0.5755], ["O", 0.3305, 0.6576, 0.9643], ["O", 0.524, 0.9905, 0.7163], ["O", 0.7558, 0.7367, 0.7711], ["O", 0.5012, 0.5093, 0.578], ["Zn", 0.4943, 0.6724, 0.5968], ["O", 0.1925, 0.1439, 0.9109], ["Zn", 0.3009, 0.8561, 0.6394], ["O", 0.7949, 0.2552, 0.7147], ["Zn", 0.7378, 0.292, 0.9049], ["O", 0.5034, 0.0028, 0.9655], ["O", 0.0467, 0.6877, 0.8658], ["O", 0.7797, 0.1031, 0.6711], ["O", 0.6753, 0.3385, 0.9648], ["O", 0.8398, 0.1472, 0.9641], ["O", 0.8303, 0.1686, 0.5786], ["O", 0.9837, 0.9645, 0.7249], ["Zn", 0.6427, 0.1293, 0.6895], ["O", 0.8562, 0.0007, 0.9187], ["Zn", 0.794, 0.8674, 0.7396], ["Ge", 0.7316, 0.9336, 0.659], ["O", 0.1803, 0.8818, 0.7086], ["O", 0.2933, 0.7569, 0.6708], ["Zn", 0.0282, 0.0514, 0.6431], ["Zn", 0.1634, 0.5135, 0.9465], ["O", 0.4104, 0.3724, 0.7067], ["O", 0.1444, 0.6856, 0.6214], ["O", 0.8111, 0.7858, 0.8348], ["O", 0.3256, 0.178, 0.864], ["O", 0.6477, 0.4741, 0.6655], ["O", 0.4259, 0.5356, 0.6654], ["Zn", 0.8889, 0.4361, 0.7981], ["Zn", 0.3349, 0.8318, 0.591], ["O", 0.0513, 0.5255, 0.7109], ["O", 0.6913, 0.2309, 0.6215], ["Zn", 0.0251, 0.6502, 0.9036], ["O", 0.6181, 0.1827, 0.7673], ["O", 0.9074, 0.3954, 0.6565], ["O", 0.9991, 0.8976, 0.6202], ["Zn", 0.0049, 0.9628, 0.9066], ["Zn", 0.1284, 0.9346, 0.741], ["O", 0.6695, 0.8343, 0.5788], ["O", 0.312, 0.1065, 0.7991], ["O", 0.9582, 0.7065, 0.6752], ["Zn", 0.0542, 0.4032, 0.8887], ["Zn", 0.922, 0.686, 0.8416], ["Zn", 0.8986, 0.6831, 0.7798], ["Zn", 0.7351, 0.3914, 0.6433], ["Zn", 0.8122, 0.3292, 0.591], ["Zn", 0.6292, 0.5802, 0.7465], ["O", 0.3294, 0.9208, 0.8913], ["Zn", 0.8139, 0.0901, 0.793], ["O", 0.5711, 0.8159, 0.6716], ["O", 0.5433, 0.149, 0.9109], ["Ge", 0.5251, 0.4932, 0.6453], ["O", 0.0556, 0.1069, 0.7823], ["O", 0.1206, 0.5481, 0.9123], ["Zn", 0.8086, 0.0639, 0.8866], ["Zn", 0.3392, 0.3495, 0.5953], ["Zn", 0.8677, 0.7385, 0.6422], ["O", 0.835, 0.6389, 0.9649], ["O", 0.1288, 0.3562, 0.682], ["Zn", 0.0102, 0.589, 0.6474], ["Zn", 0.8777, 0.4492, 0.7287], ["O", 0.9804, 0.4887, 0.9651], ["Zn", 0.219, 0.2215, 0.9447], ["Zn", 0.6847, 0.1038, 0.741], ["O", 0.5048, 0.012, 0.5784], ["O", 0.8463, 0.691, 0.5771], ["Zn", 0.6618, 0.37, 0.7601], ["O", 0.9695, 0.0234, 0.8729], ["Zn", 0.01, 0.8176, 0.9505], ["O", 0.1711, 0.8394, 0.5773], ["Zn", 0.1722, 0.9975, 0.5969], ["Zn", 0.6825, 0.5335, 0.5941], ["Zn", 0.3281, 0.0956, 0.8966], ["Zn", 0.1324, 0.7031, 0.6943], ["O", 0.8619, 0.4997, 0.764], ["O", 0.8222, 0.4762, 0.919], ["O", 0.9933, 0.4939, 0.5792], ["O", 0.6838, 0.7004, 0.7164], ["Zn", 0.0017, 0.6732, 0.5953], ["O", 0.1282, 0.343, 0.8615], ["Zn", 0.2154, 0.253, 0.6951], ["Zn", 0.0054, 0.1836, 0.5918], ["O", 0.4839, 0.1619, 0.6815], ["Ge", 0.8243, 0.9938, 0.9516], ["O", 0.6238, 0.6302, 0.6234], ["O", 0.3326, 0.1747, 0.58], ["O", 0.7646, 0.9808, 0.6259], ["O", 0.877, 0.5847, 0.8116], ["Ge", 0.9347, 0.9611, 0.8412], ["O", 0.8625, 0.258, 0.887], ["O", 0.6554, 0.3502, 0.5784], ["O", 0.8076, 0.0414, 0.7551], ["O", 0.9912, 0.7936, 0.9146], ["Zn", 0.373, 0.036, 0.7113], ["O", 0.8653, 0.8921, 0.6656], ["O", 0.3327, 0.0291, 0.624], ["O", 0.9684, 0.9751, 0.9642], ["O", 0.2955, 0.5136, 0.6214], ["Ge", 0.8288, 0.4856, 0.9524], ["O", 0.457, 0.8245, 0.619], ["O", 0.547, 0.881, 0.9168], ["Zn", 0.196, 0.4754, 0.7172], ["Zn", 0.3533, 0.149, 0.6531], ["O", 0.638, 0.9176, 0.806], ["O", 0.174, 0.3458, 0.5779], ["Zn", 0.709, 0.7963, 0.8022], ["Zn", 0.0013, 0.28, 0.8343], ["O", 0.5127, 0.4111, 0.7633], ["Zn", 0.5502, 0.9455, 0.8341], ["Zn", 0.4724, 0.8283, 0.9499], ["Zn", 0.231, 0.816, 0.8595], ["O", 0.1747, 0.8522, 0.9655], ["Zn", 0.4024, 0.6868, 0.648], ["Zn", 0.1726, 0.5227, 0.5954], ["O", 0.0296, 0.2171, 0.6294], ["Zn", 0.4298, 0.121, 0.7714], ["O", 0.8933, 0.0775, 0.8279]]}, "structure_after_r2scan": {"lattice_angstrom": [[9.567, 5.524, 0.0], [-9.567, 5.524, 0.0], [0.0, 0.0, 51.763]], "sites_fractional": [["Ga", 0.999, 0.4989, 0.5425], ["Ga", 0.1669, 0.8347, 0.5414], ["Ga", 0.0023, 0.0039, 0.5414], ["Ga", 0.169, 0.3361, 0.5418], ["Ga", 0.3334, 0.6668, 0.5403], ["Ga", 0.3326, 0.1678, 0.5434], ["Ga", 0.4995, 0.5017, 0.5421], ["Ga", 0.6661, 0.833, 0.5426], ["Ga", 0.5024, 0.0038, 0.5422], ["Ga", 0.6631, 0.3369, 0.5423], ["Ga", 0.8354, 0.6716, 0.5417], ["Ga", 0.8323, 0.166, 0.5423], ["N", 0.1642, 0.666, 0.5295], ["N", 0.3347, 0.0027, 0.5301], ["N", 0.1692, 0.1697, 0.5295], ["N", 0.3343, 0.5008, 0.5289], ["N", 0.5017, 0.8366, 0.5297], ["N", 0.497, 0.3337, 0.5298], ["N", 0.6668, 0.6676, 0.5296], ["N", 0.8324, 0.0001, 0.5298], ["N", 0.668, 0.1713, 0.5301], ["N", 0.8335, 0.502, 0.5302], ["N", 0.0019, 0.8369, 0.5293], ["N", 0.9999, 0.3333, 0.5299], ["Ga", 0.1658, 0.6663, 0.4919], ["Ga", 0.3338, 0.0009, 0.4922], ["Ga", 0.1676, 0.1673, 0.492], ["Ga", 0.3336, 0.4996, 0.4916], ["Ga", 0.5008, 0.8343, 0.492], ["Ga", 0.4992, 0.3331, 0.4922], ["Ga", 0.6665, 0.6668, 0.4921], ["Ga", 0.833, 0.9999, 0.4921], ["Ga", 0.667, 0.1674, 0.4922], ["Ga", 0.8334, 0.5002, 0.4923], ["Ga", 0.0002, 0.8338, 0.4918], ["Ga", 0.0001, 0.3333, 0.4922], ["N", 0.0, 0.5, 0.4795], ["N", 0.1667, 0.8333, 0.4795], ["N", 0.0, 0.0, 0.4795], ["N", 0.1667, 0.3333, 0.4795], ["N", 0.3333, 0.6667, 0.4795], ["N", 0.3333, 0.1667, 0.4795], ["N", 0.5, 0.5, 0.4795], ["N", 0.6667, 0.8333, 0.4795], ["N", 0.5, 0.0, 0.4795], ["N", 0.6667, 0.3333, 0.4795], ["N", 0.8333, 0.6667, 0.4795], ["N", 0.8333, 0.1667, 0.4795], ["Ga", 0.0, 0.5, 0.4417], ["Ga", 0.1667, 0.8333, 0.4417], ["Ga", 0.0, 0.0, 0.4417], ["Ga", 0.1667, 0.3333, 0.4417], ["Ga", 0.3333, 0.6667, 0.4417], ["Ga", 0.3333, 0.1667, 0.4417], ["Ga", 0.5, 0.5, 0.4417], ["Ga", 0.6667, 0.8333, 0.4417], ["Ga", 0.5, 0.0, 0.4417], ["Ga", 0.6667, 0.3333, 0.4417], ["Ga", 0.8333, 0.6667, 0.4417], ["Ga", 0.8333, 0.1667, 0.4417], ["N", 0.1667, 0.6667, 0.4293], ["N", 0.3333, 1.0, 0.4293], ["N", 0.1667, 0.1667, 0.4293], ["N", 0.3333, 0.5, 0.4293], ["N", 0.5, 0.8333, 0.4293], ["N", 0.5, 0.3333, 0.4293], ["N", 0.6667, 0.6667, 0.4293], ["N", 0.8333, 1.0, 0.4293], ["N", 0.6667, 0.1667, 0.4293], ["N", 0.8333, 0.5, 0.4293], ["N", 0.0, 0.8333, 0.4293], ["N", 1.0, 0.3333, 0.4293], ["Ga", 0.1667, 0.6667, 0.3915], ["Ga", 0.3333, 1.0, 0.3915], ["Ga", 0.1667, 0.1667, 0.3915], ["Ga", 0.3333, 0.5, 0.3915], ["Ga", 0.5, 0.8333, 0.3915], ["Ga", 0.5, 0.3333, 0.3915], ["Ga", 0.6667, 0.6667, 0.3915], ["Ga", 0.8333, 1.0, 0.3915], ["Ga", 0.6667, 0.1667, 0.3915], ["Ga", 0.8333, 0.5, 0.3915], ["Ga", 0.0, 0.8333, 0.3915], ["Ga", 1.0, 0.3333, 0.3915], ["N", 0.0, 0.5, 0.3792], ["N", 0.1667, 0.8333, 0.3792], ["N", 0.0, 0.0, 0.3792], ["N", 0.1667, 0.3333, 0.3792], ["N", 0.3333, 0.6667, 0.3792], ["N", 0.3333, 0.1667, 0.3792], ["N", 0.5, 0.5, 0.3792], ["N", 0.6667, 0.8333, 0.3792], ["N", 0.5, 0.0, 0.3792], ["N", 0.6667, 0.3333, 0.3792], ["N", 0.8333, 0.6667, 0.3792], ["N", 0.8333, 0.1667, 0.3792], ["Ga", 0.0, 0.5, 0.3413], ["Ga", 0.1667, 0.8333, 0.3413], ["Ga", 0.0, 0.0, 0.3413], ["Ga", 0.1667, 0.3333, 0.3413], ["Ga", 0.3333, 0.6667, 0.3413], ["Ga", 0.3333, 0.1667, 0.3413], ["Ga", 0.5, 0.5, 0.3413], ["Ga", 0.6667, 0.8333, 0.3413], ["Ga", 0.5, 0.0, 0.3413], ["Ga", 0.6667, 0.3333, 0.3413], ["Ga", 0.8333, 0.6667, 0.3413], ["Ga", 0.8333, 0.1667, 0.3413], ["N", 0.1667, 0.6667, 0.329], ["N", 0.3333, 1.0, 0.329], ["N", 0.1667, 0.1667, 0.329], ["N", 0.3333, 0.5, 0.329], ["N", 0.5, 0.8333, 0.329], ["N", 0.5, 0.3333, 0.329], ["N", 0.6667, 0.6667, 0.329], ["N", 0.8333, 1.0, 0.329], ["N", 0.6667, 0.1667, 0.329], ["N", 0.8333, 0.5, 0.329], ["N", 0.0, 0.8333, 0.329], ["N", 1.0, 0.3333, 0.329], ["H", 0.3333, 1.0, 0.3093], ["H", 0.1667, 0.1667, 0.3093], ["H", 0.3333, 0.5, 0.3093], ["H", 0.5, 0.8333, 0.3093], ["H", 0.6667, 0.6667, 0.3093], ["H", 0.6667, 0.1667, 0.3093], ["H", 0.8333, 0.5, 0.3093], ["H", 0.0, 0.8333, 0.3093], ["H", 1.0, 0.3333, 0.3093], ["Ga", 0.0003, 0.4991, 0.0009], ["Ga", 0.1701, 0.8341, 0.9991], ["Ga", 0.9975, 0.9957, 0.0002], ["Ga", 0.1649, 0.331, 0.9971], ["Ga", 0.3312, 0.665, 0.9992], ["Ga", 0.3321, 0.1627, 0.998], ["Ga", 0.4981, 0.4975, 0.0058], ["Ga", 0.6664, 0.8349, 0.0001], ["Ga", 0.4992, 0.9992, 0.0002], ["Ga", 0.6674, 0.3306, 0.0011], ["Ga", 0.835, 0.6634, 0.0005], ["Ga", 0.8335, 0.1647, 0.999], ["N", 0.1664, 0.6649, 0.0125], ["N", 0.3348, 0.0023, 0.0128], ["N", 0.1662, 0.1653, 0.0108], ["N", 0.3305, 0.4966, 0.0121], ["N", 0.4987, 0.8305, 0.0123], ["N", 0.4996, 0.3309, 0.0123], ["N", 0.6672, 0.6661, 0.0117], ["N", 0.8331, 0.9987, 0.0129], ["N", 0.6689, 0.166, 0.0125], ["N", 0.8325, 0.4975, 0.0132], ["N", 0.9983, 0.8307, 0.0125], ["N", 0.001, 0.3315, 0.0117], ["Ga", 0.1667, 0.6671, 0.0499], ["Ga", 0.3334, 0.0003, 0.0499], ["Ga", 0.1669, 0.1668, 0.0491], ["Ga", 0.3306, 0.4995, 0.0503], ["Ga", 0.4995, 0.8331, 0.0499], ["Ga", 0.4995, 0.3309, 0.0506], ["Ga", 0.6685, 0.6685, 0.0505], ["Ga", 0.8338, 0.0005, 0.0501], ["Ga", 0.6673, 0.166, 0.05], ["Ga", 0.8337, 0.4997, 0.0505], ["Ga", 0.0006, 0.8335, 0.0499], ["Ga", 0.0001, 0.3326, 0.0495], ["N", 0.0, 0.5, 0.0625], ["N", 0.1667, 0.8333, 0.0625], ["N", 0.0, 0.0, 0.0625], ["N", 0.1667, 0.3333, 0.0625], ["N", 0.3333, 0.6667, 0.0625], ["N", 0.3333, 0.1667, 0.0625], ["N", 0.5, 0.5, 0.0625], ["N", 0.6667, 0.8333, 0.0625], ["N", 0.5, 0.0, 0.0625], ["N", 0.6667, 0.3333, 0.0625], ["N", 0.8333, 0.6667, 0.0625], ["N", 0.8333, 0.1667, 0.0625], ["Ga", 0.0, 0.5, 0.1003], ["Ga", 0.1667, 0.8333, 0.1003], ["Ga", 0.0, 0.0, 0.1003], ["Ga", 0.1667, 0.3333, 0.1003], ["Ga", 0.3333, 0.6667, 0.1003], ["Ga", 0.3333, 0.1667, 0.1003], ["Ga", 0.5, 0.5, 0.1003], ["Ga", 0.6667, 0.8333, 0.1003], ["Ga", 0.5, 0.0, 0.1003], ["Ga", 0.6667, 0.3333, 0.1003], ["Ga", 0.8333, 0.6667, 0.1003], ["Ga", 0.8333, 0.1667, 0.1003], ["N", 0.1667, 0.6667, 0.1127], ["N", 0.3333, 1.0, 0.1127], ["N", 0.1667, 0.1667, 0.1127], ["N", 0.3333, 0.5, 0.1127], ["N", 0.5, 0.8333, 0.1127], ["N", 0.5, 0.3333, 0.1127], ["N", 0.6667, 0.6667, 0.1127], ["N", 0.8333, 1.0, 0.1127], ["N", 0.6667, 0.1667, 0.1127], ["N", 0.8333, 0.5, 0.1127], ["N", 0.0, 0.8333, 0.1127], ["N", 1.0, 0.3333, 0.1127], ["Ga", 0.1667, 0.6667, 0.1505], ["Ga", 0.3333, 1.0, 0.1505], ["Ga", 0.1667, 0.1667, 0.1505], ["Ga", 0.3333, 0.5, 0.1505], ["Ga", 0.5, 0.8333, 0.1505], ["Ga", 0.5, 0.3333, 0.1505], ["Ga", 0.6667, 0.6667, 0.1505], ["Ga", 0.8333, 1.0, 0.1505], ["Ga", 0.6667, 0.1667, 0.1505], ["Ga", 0.8333, 0.5, 0.1505], ["Ga", 0.0, 0.8333, 0.1505], ["Ga", 1.0, 0.3333, 0.1505], ["N", 0.0, 0.5, 0.1629], ["N", 0.1667, 0.8333, 0.1629], ["N", 0.0, 0.0, 0.1629], ["N", 0.1667, 0.3333, 0.1629], ["N", 0.3333, 0.6667, 0.1629], ["N", 0.3333, 0.1667, 0.1629], ["N", 0.5, 0.5, 0.1629], ["N", 0.6667, 0.8333, 0.1629], ["N", 0.5, 0.0, 0.1629], ["N", 0.6667, 0.3333, 0.1629], ["N", 0.8333, 0.6667, 0.1629], ["N", 0.8333, 0.1667, 0.1629], ["Ga", 0.0, 0.5, 0.2007], ["Ga", 0.1667, 0.8333, 0.2007], ["Ga", 0.0, 0.0, 0.2007], ["Ga", 0.1667, 0.3333, 0.2007], ["Ga", 0.3333, 0.6667, 0.2007], ["Ga", 0.3333, 0.1667, 0.2007], ["Ga", 0.5, 0.5, 0.2007], ["Ga", 0.6667, 0.8333, 0.2007], ["Ga", 0.5, 0.0, 0.2007], ["Ga", 0.6667, 0.3333, 0.2007], ["Ga", 0.8333, 0.6667, 0.2007], ["Ga", 0.8333, 0.1667, 0.2007], ["N", 0.1667, 0.6667, 0.2131], ["N", 0.3333, 1.0, 0.2131], ["N", 0.1667, 0.1667, 0.2131], ["N", 0.3333, 0.5, 0.2131], ["N", 0.5, 0.8333, 0.2131], ["N", 0.5, 0.3333, 0.2131], ["N", 0.6667, 0.6667, 0.2131], ["N", 0.8333, 1.0, 0.2131], ["N", 0.6667, 0.1667, 0.2131], ["N", 0.8333, 0.5, 0.2131], ["N", 0.0, 0.8333, 0.2131], ["N", 1.0, 0.3333, 0.2131], ["H", 0.3333, 1.0, 0.2328], ["H", 0.1667, 0.1667, 0.2328], ["H", 0.3333, 0.5, 0.2328], ["H", 0.5, 0.8333, 0.2328], ["H", 0.6667, 0.6667, 0.2328], ["H", 0.6667, 0.1667, 0.2328], ["H", 0.8333, 0.5, 0.2328], ["H", 0.0, 0.8333, 0.2328], ["H", 1.0, 0.3333, 0.2328], ["O", 0.6183, 0.0016, 0.8704], ["Zn", 0.8454, 0.8595, 0.5947], ["Zn", 0.0332, 0.9053, 0.6901], ["Zn", 0.7821, 0.6069, 0.6964], ["Ge", 0.507, 0.975, 0.8974], ["Zn", 0.0093, 0.1199, 0.7475], ["Zn", 0.4809, 0.5555, 0.7023], ["O", 0.3733, 0.6243, 0.7187], ["Ge", 0.1457, 0.9998, 0.7932], ["Zn", 0.1824, 0.2086, 0.8718], ["Zn", 0.5529, 0.3242, 0.6975], ["O", 0.0942, 0.9506, 0.8267], ["O", 0.8724, 0.2618, 0.8083], ["O", 0.1752, 0.3449, 0.9615], ["O", 0.072, 0.843, 0.7748], ["O", 0.4211, 0.3169, 0.6298], ["O", 0.1606, 0.2812, 0.7318], ["O", 0.3249, 0.0897, 0.7415], ["O", 0.7089, 0.4425, 0.7192], ["Zn", 0.4417, 0.7933, 0.6997], ["O", 0.6729, 0.8481, 0.9642], ["O", 0.0105, 0.0167, 0.577], ["Zn", 0.9471, 0.316, 0.6888], ["Zn", 0.4959, 0.1594, 0.599], ["O", 0.1701, 0.0861, 0.6706], ["Zn", 0.4982, 0.1537, 0.9493], ["Zn", 0.6357, 0.9701, 0.5994], ["Zn", 0.1825, 0.3786, 0.6467], ["O", 0.3602, 0.8958, 0.8386], ["Zn", 0.3282, 0.2761, 0.7453], ["Zn", 0.8462, 0.1978, 0.6369], ["O", 0.8391, 0.5585, 0.6233], ["Zn", 0.3293, 0.052, 0.837], ["O", 0.3553, 0.1916, 0.9628], ["O", 0.3325, 0.6637, 0.5755], ["O", 0.3314, 0.6561, 0.9641], ["O", 0.5272, 0.9759, 0.7157], ["O", 0.7476, 0.72, 0.7714], ["O", 0.5, 0.504, 0.578], ["Zn", 0.4923, 0.6653, 0.597], ["O", 0.1893, 0.1405, 0.9102], ["Zn", 0.2993, 0.8449, 0.6395], ["O", 0.7984, 0.238, 0.7142], ["Zn", 0.7388, 0.289, 0.905], ["O", 0.5051, 0.0035, 0.9654], ["O", 0.036, 0.6644, 0.8664], ["O", 0.7759, 0.0883, 0.6696], ["O", 0.6754, 0.3387, 0.9648], ["O", 0.8405, 0.1464, 0.9637], ["O", 0.8299, 0.164, 0.5785], ["O", 0.9796, 0.9492, 0.7246], ["Zn", 0.6434, 0.1169, 0.689], ["O", 0.8571, 0.9978, 0.9183], ["Zn", 0.7938, 0.848, 0.74], ["Ge", 0.7301, 0.919, 0.6581], ["O", 0.1781, 0.8691, 0.7079], ["O", 0.2934, 0.7459, 0.6708], ["Zn", 0.0277, 0.0414, 0.6431], ["Zn", 0.1647, 0.5113, 0.9461], ["O", 0.403, 0.3508, 0.708], ["O", 0.141, 0.6746, 0.6215], ["O", 0.8129, 0.7769, 0.8349], ["O", 0.3194, 0.1603, 0.8634], ["O", 0.6424, 0.4585, 0.6656], ["O", 0.4205, 0.5189, 0.6657], ["Zn", 0.863, 0.4132, 0.7981], ["Zn", 0.3354, 0.8281, 0.591], ["O", 0.0503, 0.512, 0.7106], ["O", 0.6895, 0.2202, 0.6212], ["Zn", 0.0153, 0.6384, 0.9042], ["O", 0.6292, 0.1714, 0.7664], ["O", 0.9031, 0.3815, 0.6566], ["O", 0.9984, 0.8862, 0.6202], ["Zn", 0.0019, 0.9589, 0.9047], ["Zn", 0.1294, 0.9253, 0.7404], ["O", 0.6658, 0.8277, 0.5786], ["O", 0.3249, 0.0654, 0.7996], ["O", 0.9519, 0.6892, 0.6756], ["Zn", 0.0554, 0.3983, 0.8879], ["Zn", 0.916, 0.6689, 0.8416], ["Zn", 0.8939, 0.667, 0.7796], ["Zn", 0.7309, 0.3784, 0.6435], ["Zn", 0.8107, 0.3239, 0.5911], ["Zn", 0.614, 0.5637, 0.7482], ["O", 0.3272, 0.9143, 0.8929], ["Zn", 0.787, 0.0749, 0.7934], ["O", 0.5707, 0.7999, 0.6708], ["O", 0.5432, 0.1472, 0.9109], ["Ge", 0.5223, 0.4809, 0.6455], ["O", 0.1278, 0.1238, 0.7764], ["O", 0.1197, 0.5419, 0.9119], ["Zn", 0.8058, 0.0588, 0.8867], ["Zn", 0.338, 0.3434, 0.5952], ["Zn", 0.8682, 0.7272, 0.6426], ["O", 0.8374, 0.6401, 0.9645], ["O", 0.1287, 0.3434, 0.6812], ["Zn", 0.0061, 0.5747, 0.6473], ["Zn", 0.8779, 0.4317, 0.7289], ["O", 0.9812, 0.4882, 0.9649], ["Zn", 0.2141, 0.2153, 0.9444], ["Zn", 0.69, 0.087, 0.7399], ["O", 0.5046, 0.0071, 0.5783], ["O", 0.8442, 0.6862, 0.5774], ["Zn", 0.6547, 0.3531, 0.7573], ["O", 0.9641, 0.0184, 0.8706], ["Zn", 0.0137, 0.821, 0.9497], ["O", 0.1695, 0.8324, 0.5773], ["Zn", 0.1702, 0.9896, 0.597], ["Zn", 0.6814, 0.5277, 0.5945], ["Zn", 0.3221, 0.0872, 0.8971], ["Zn", 0.131, 0.6897, 0.6942], ["O", 0.8567, 0.4848, 0.7637], ["O", 0.8217, 0.4741, 0.9191], ["O", 0.9916, 0.489, 0.5792], ["O", 0.6782, 0.6781, 0.7172], ["Zn", 0.9995, 0.668, 0.5957], ["O", 0.1203, 0.33, 0.8605], ["Zn", 0.2095, 0.237, 0.6955], ["Zn", 0.0054, 0.1786, 0.5915], ["O", 0.4829, 0.1452, 0.6805], ["Ge", 0.8265, 0.9936, 0.9513], ["O", 0.6208, 0.6192, 0.6239], ["O", 0.3306, 0.1681, 0.5798], ["O", 0.7642, 0.9621, 0.6248], ["O", 0.8603, 0.5677, 0.8117], ["Ge", 0.9423, 0.9521, 0.839], ["O", 0.8625, 0.2538, 0.8871], ["O", 0.6541, 0.3447, 0.5784], ["O", 0.8089, 0.0246, 0.7566], ["O", 0.9967, 0.7944, 0.9138], ["Zn", 0.373, 0.0178, 0.7103], ["O", 0.8649, 0.8805, 0.6654], ["O", 0.3299, 0.0174, 0.6236], ["O", 0.972, 0.9773, 0.9639], ["O", 0.2954, 0.5065, 0.6212], ["Ge", 0.8294, 0.4852, 0.9525], ["O", 0.4557, 0.8174, 0.6192], ["O", 0.5492, 0.8792, 0.9171], ["Zn", 0.1943, 0.4619, 0.7172], ["Zn", 0.3506, 0.1366, 0.6529], ["O", 0.6342, 0.9001, 0.8084], ["O", 0.1734, 0.3417, 0.5778], ["Zn", 0.709, 0.7825, 0.8029], ["Zn", 0.9875, 0.2582, 0.8342], ["O", 0.5041, 0.39, 0.7634], ["Zn", 0.5415, 0.9237, 0.836], ["Zn", 0.4749, 0.8282, 0.9503], ["Zn", 0.2228, 0.7932, 0.8629], ["O", 0.1748, 0.8484, 0.9652], ["Zn", 0.4005, 0.6743, 0.648], ["Zn", 0.1712, 0.5195, 0.5958], ["O", 0.0287, 0.2067, 0.6291], ["Zn", 0.4387, 0.1, 0.7705], ["O", 0.9267, 0.0695, 0.8197]]}, "definitions": "The barrier for holes is the channel's valence edge less the insulator's, and that for electrons is the insulator's conduction edge less the channel's. By our own rule, the glass's valence edge passes over one filled level for every 20 anions, which in oxides usually puts it 0.2 to 0.7 eV under the highest, and with nitrogen can put it further. Its conduction edge passes over up to as many empty levels that are spread over fewer than ten atoms.", "run_times": ["r²SCAN and HSE06 on the channel's crystal (4 atoms): 11 s on 16 vCPUs (Intel Xeon).", "melt, quench and vibrations of the glass with PET-MAD, 6 runs (137 atoms): 3,555 to 3,923 s each on 4 vCPUs (AMD EPYC).", "r²SCAN relaxation of the glass in the DFT code, 6 runs (137 atoms): 162 to 1,329 s each on 16 vCPUs (AMD EPYC, Intel Xeon).", "levels of the glass in the DFT code, once with HSE06 and twice with dielectric-dependent PBE0, 6 runs (137 atoms): 705 to 1,399 s each on 16 vCPUs (AMD EPYC, Intel Xeon).", "melt and quench of the insulator on the channel with PET-MAD, 10 runs (322 atoms): 790 to 1,720 s each on 16 vCPUs (AMD EPYC, Intel Xeon).", "r²SCAN relaxation of the stack in the DFT code, 10 runs (412 atoms): 434 to 1,582 s each on 16 vCPUs (Intel Xeon)."]}